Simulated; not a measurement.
{"formula": "Sc2HfCo5B2", "space_group": "P4/mbm", "property": "plasma frequency and Fermi velocity", "method": {"name": "r²SCAN", "program": "The DFT code and BoltzTraP2 26.3.1", "known_error": "In our tests on 28 metals, its plasma frequencies missed the measured ones by 13% in the median and were mostly too high, most of all in the magnets Fe and FeSn, at 1.7 and 2.6 times the measured."}, "notes": ["BoltzTraP2 interpolated the bands from 899 irreducible k-points. The sums over the Fermi surface are at 300 K, without spin–orbit coupling. The plasma frequency is Drude's, unscreened. All electrons are taken to have one mean free path λ, which isn't calculated. Correlations that make electrons heavier are left out.", "These are the figures of the magnetic order that is given, and can change much with that order.", "The remaining notes are on the crystal's structure and ground state.", "r²SCAN puts the magnetic metals Cr, Fe and Co too low in energy beside many of their compounds, so one that has been made can seem unstable, most of all where that element is among its competing phases.", "r²SCAN can give a metal moments that are too large, or that the real one lacks, and can choose the wrong order."], "structure": {"cell": {"a": 8.909, "c": 3.018}, "sites": [["Sc", "4g", 0.1749, 0.6749, 0], ["Hf", "2a", 0, 0, 0], ["Co", "2c", 0, 0.5, 0.5], ["Co", "8j", 0.0698, 0.2299, 0.5], ["B", "4g", 0.3822, 0.8822, 0]], "relaxed_in": "r²SCAN", "starting_structure": "a calculated one from the Alexandria database"}, "values": {"plasma_frequency_eV": 2.5, "rms_fermi_velocity_1e5_m_per_s": 3.7, "resistivity_times_mean_free_path_1e-16_ohm_m2": 31.5, "lowest_plasma_frequency_eV": 1.4, "highest_plasma_frequency_eV": 3.86, "resistivity_times_mean_free_path_along_best_axis_1e-16_ohm_m2": 14.4, "resistivity_times_mean_free_path_along_worst_axis_1e-16_ohm_m2": 77.7, "spin_polarisation_of_current_percent": 23}, "ground_state": {"method": "r²SCAN", "program": "dft", "energy_above_hull_meV_per_atom": 36, "magnetic_order": "ferrimagnetic", "kind_of_order_is_decided_in_this_method": false}, "notes_on_the_results": {"notes": ["The plasma frequency is 1.40 eV in the ab plane and 3.86 along c, with a root mean square of 2.50.", "The resistivity times λ is 77.7 × 10⁻¹⁶ Ω m² in the ab plane and 14.4 along c, with a harmonic mean of 31.5.", "The mean plasma frequency is 1.97 eV for the majority spin and 1.55 eV for the minority spin, which add in squares. In these sums the two spins have 0.11 and 0.10 states per eV and atom, with root-mean-square velocities of 4.00 and 3.34 × 10⁵ m/s. With one relaxation time, the current's spin polarisation is 23%, in favour of the majority spin."]}, "run_times": {"this_property": ["r²SCAN single point with band energies, 9 runs (20 atoms, 352 k-points, spin-polarised): from 48 s (bands at 55 k-points) to 1.7 min (bands at 320 k-points) on 16 vCPUs (AMD EPYC), summing to 12 min.", "BoltzTraP2, band interpolation and Boltzmann transport, 4 runs (20 atoms, 19 bands): from 4 s (55 irreducible k-points) to 8 s (899 irreducible k-points) on 4 vCPUs (AMD EPYC), summing to 20 s.", "Together these used 3.2 vCPU-hours."]}}